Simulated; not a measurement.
{"formula": "BiVO4", "space_group": "I4_1/amd", "property": "barrier to an atom's migration", "of": {"atom": "O", "mechanism": "interstitial", "path": "the easiest"}, "method": {"name": "r²SCAN in a supercell, on paths from nudged elastic bands in the learned potential PET-MAD", "program": "The DFT code, with UPET 0.3.1 and ASE 3.30 for the paths", "known_error": "For insulators' own interstitials we have compared only four barriers with measurements, and plain r²SCAN was 0.2 to 0.4 eV too low for F in three fluorites, and 0.06 for Ag in AgBr; the highest of those barriers is about 1.0 eV."}, "notes": ["The barrier is the least energy, above the lowest form of one isolated interstitial, at which the hops that were found join into an endless path. The energy to make the interstitial, its binding to other defects, and zero-point motion are left out.", "The supercell has 48 atoms and repeats every 9.7 Å, with the crystal's lattice held. The supercell is neutral, but its interstitial may pass charge to the crystal's bands, and a real one may be charged.", "The potential's own figures, the hops' lengths and the size corrections come from structures that the learned potential PET-MAD relaxed and DFT didn't. The potential was trained on r²SCAN.", "Each energy has its own size correction, for the strain between the defect and its periodic copies, which the potential finds in a cell of 288 atoms.", "For such a defect a potential can be much farther from DFT than for a simple ion in a salt.", "The search follows a limited number of forms and hops, and can miss a lower path.", "Fixed settings of the search for hops, unless a run says otherwise: BFGS relaxes the defect's forms to 0.015 eV/Å or for 150 steps, whichever comes first. Each hop is first relaxed halfway along, in up to 5 of the roomiest ways past the atoms in between. Only hops that may bear on a barrier, and a few more, get a band, by one of those ways. Another way gets one only if its middle lies below that band's top, so a lower way can be missed. A band starts with 5 to 9 images between its ends, and has springs of 1 eV/Å² and the improved tangent. FIRE moves it to 0.3 eV/Å or for 25 steps, and then, with its top image climbing and looser limits for the others, to 0.04 eV/Å or for 80 steps. A band that passes a resting place is split there. A top image that hasn't settled is then moved on its own, by BFGS. A hop is given up if its ends relax to other places, if over 0.12 eV/Å is left on its top image, or if an atom jumps over 2.2 Å between images. In a larger cell BFGS relaxes each form and saddle to 0.01 eV/Å or for 110 steps, with a saddle kept from moving along its unstable mode, or along its band if none is found. It counts as lost there if its fastest atom's distance to one of its 4 nearest neighbours changes by over 0.3 Å. Any band still running 120 minutes into the search is stopped, and so is any relaxation at 180 minutes.", "Fixed settings of the denser bands in PET-MAD: up to 12 hops that still have no saddle, and may decide the easiest path or the barrier that was asked for, get such bands from two starts, and keep the lower. Those have 7 to 35 images between their ends, whatever number the run has set, and springs of 5 eV/Å². FIRE moves them whole for up to 250 steps, and only then do their top images climb, by BFGS. They are given up 220 minutes into the search, and in this potential the search's other two limits on time are 180 minutes longer than usual.", "Fixed settings of DFT's correction of a hop: it takes up to 10 quasi-Newton steps, which start from the potential's force constants and move no atom over 0.2 Å. They end once the next is predicted to change the energy by under 0.02 eV, or 0.06 after the last that is allowed, and that change is added. A saddle whose first forces reach 0.15 eV/Å (rms) is also tested by a step off it, if any step is left.", "The values leave out spin–orbit coupling.", "The remaining notes are on the crystal's structure and ground state.", "With spin–orbit coupling a gap in r²SCAN is usually too narrow, so it needn't be nearer the real one than the gap without."], "values": {"barrier_eV": 1.17, "path_crosses_the_crystal": "in all three directions", "hops_calculated_in_DFT": [{"between": "two like interstitial sites", "atoms_move_by_Å": [2.58, 0.83], "saddle_above_the_lowest_form_eV": 1.17}], "neighbours_of_the_atom_that_moves_farthest": {"at_the_limiting_saddle": "1 V at 2.21 Å, 1 Bi at 2.32 Å and 2 O at 1.74 to 1.96 Å", "nearest_other_atom_there": "O at 2.65 Å", "nearest_V_there_had_they_not_moved": "2.15 Å", "nearest_V_when_it_is_on_its_lattice_site": "1 at 1.71 Å"}, "size_correction_in_the_barrier_eV": 0.0, "by_the_learned_potential_alone": {"barrier_eV": 1.22, "energies_along_the_limiting_hop_without_size_correction_eV": [0.0, 0.0, 0.02, 0.22, 0.98, 1.22, 1.05, 0.96, 0.81, 0.56, 0.36, 0.21, 0.1, 0.04, 0.02, 0.01], "limiting_hop_bows_by_Å": 0.3}}, "structure": {"origin_choice": 2, "cell": {"a": 7.303, "c": 6.441}, "sites": [["Bi", "4a", 0, 0.75, 0.125], ["V", "4b", 0, 0.25, 0.375], ["O", "16h", 0, 0.0689, 0.2059]], "relaxed_in": "r²SCAN", "starting_structure": "a measured one from the Crystallography Open Database"}, "ground_state": {"method": "r²SCAN", "program": "dft", "energy_above_hull_meV_per_atom": 0, "magnetic_order": "none"}, "notes_on_the_results": {"notes": ["As the potential relaxes it, without DFT, the interstitial is at (0.30, 0.16, 0.02), with 1 V at 1.84 Å and 1 O at 1.48 Å.", "The path that was followed crosses the crystal along ⟨111⟩. With other hops, which only the potential followed here and puts no higher than the limiting one, a path crosses the crystal in all three directions.", "The interstitial and the saddle were both started with a spin, and ended with none.", "On the potential's interstitial and saddle, r²SCAN found forces of 0.12 eV/Å (rms). Relaxing them in r²SCAN moved atoms by up to 0.11 Å. That took 1 step for the interstitial and 1 step for the saddle.", "Of 21 candidate hops, the potential has a finished band for 10. The search dropped 7 of the 21 beforehand, for lying over about 5 eV halfway or for sliding to another resting place. With no correction for the cell's size, it has the limiting hop's top at 1.22 eV. The lowest hops that this calculation left to the potential are one in which 2 atoms move together, by 0.83 and 0.83 Å, with its top at 0.08 eV; one in which 2 atoms move together, by 3.13 and 0.83 Å, at 1.77 eV. Those with no finished band include one in which 2 atoms move, by 3.29 and 0.83 Å, whose roughly relaxed middle lies at 1.08 eV.", "Joining hops into one network in all three directions takes 1.17 eV, by a calculation that rests partly on structures which only the potential relaxed.", "In the supercell the potential has 1.22 eV for the saddle that limits its own easiest path, and on the same structures, with no atom moved, a second potential, PET-OMat, has 1.03 eV.", "The remaining notes are on the crystal's structure and ground state.", "Without spin–orbit coupling, a wide gap in r²SCAN of an oxide of Bi is typically within about 10% of the measured edge of absorption."]}, "run_times": {"this_property": ["The learned potential PET-MAD, relaxations and nudged elastic bands for an interstitial's hops, then single points of the smaller cell in PET-OMat (49 atoms, at least 10 paths, minima and saddles relaxed again with 289 atoms): 4.1 h on 16 vCPUs (Intel Xeon).", "The learned potential PET-MAD, finite-difference Hessian to precondition DFT's steps, 2 runs (49 atoms): 43 to 53 s each on 4 vCPUs (AMD EPYC).", "r²SCAN single point, 4 runs (49 atoms, 1 k-point, spin-polarised): 20 to 25 s each on 4 vCPUs (AMD EPYC), summing to 87 s.", "Together these used 67 vCPU-hours."]}}